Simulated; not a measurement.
{"formula": "Hf3CN2", "space_group": "P-3m1", "property": "optical response and colour of a metal", "method": {"name": "r²SCAN", "program": "dft", "known_error": "In our tests on 21 metals, its reflectance near 633 nm missed the measured one by 4 percentage points in the median, but by 19 to 28 in copper, TiN and AuAl₂, and in an earlier test by 38 in VN."}, "notes": ["The spectrum is that of independent particles, without local fields or spin–orbit coupling. The free electrons' damping isn't calculated, but taken as 0.1 eV. The transitions between bands are smeared by 0.1 eV, and their lifetimes, which would smooth peaks and dips, are left out.", "A reflectance is a flat surface's at normal incidence, and the colour is that of its mirror reflection in daylight. They and ε are means over polarisations. The film is free-standing and has that mean ε, and the sunlight is AM1.5G. The sphere is far smaller than the wavelength, and a value for a range is a mean over photon energy. The dip is the lowest clear local minimum from 390 to 750 nm, and its place is only rough.", "The lowest plasmon is taken as the first energy at which ε₁ rises through zero with an ε₂ under 2, or under 5 if that zero is sharp. The strongest peak of energy loss can lie far higher. Over 8 eV ε₁ often grazes zero, so the plasmon can be many eV wide, and another zero could have counted. Its energy hasn't been tested against measurement."], "structure": {"cell": {"a": 3.231, "c": 7.907}, "sites": [["Hf", "1a", 0, 0, 0], ["Hf", "2d", "1/3", "2/3", 0.3366], ["C", "1b", 0, 0, 0.5], ["N", "2d", "1/3", "2/3", 0.8393]], "relaxed_in": "r²SCAN", "starting_structure": "a calculated one from the Open Quantum Materials Database"}, "values": {"unscreened_plasma_energy_of_free_electrons_eV": 7.54, "least_unscreened_plasma_energy_over_polarisations_eV": 7.32, "polarisation_of_plasmon_and_onset": "none, as they are those of the mean ε", "lowest_plasmon_eV": 19.2, "interband_onset_eV": null, "reflectance_percent": {"450 nm": 16, "550 nm": 68, "633 nm": 88, "650 nm": 90}, "permittivity_at_633_nm": {"ε1": -7.7, "ε2": 1.6}, "dip_in_reflectance": {"wavelength_nm": 430, "reflectance_percent": 14}, "interband_ε2": {"0.5 eV": 14, "0.75 eV": 4.4, "1 eV": 2.2, "1.25 eV": 1.3, "1.5 eV": 0.94, "2 eV": 1.0, "3 eV": 2.5, "5 eV": 6.6}, "plasmonic_quality_−ε1/ε2_at_633_nm": 4.7, "colour_CIELAB": {"L*": 85, "a*": 1, "b*": 58, "C*": 58}, "sunlight_absorbed_by_an_opaque_piece_percent": 24, "daylight_through_a_10_nm_film_percent": 76, "width_of_hyperbolic_range_eV": 0.0, "absorption_of_a_small_sphere_in_water_um2_per_um3": {"400 to 700 nm": 47, "700 to 1350 nm": 1.3}, "mean_interband_ε2_from_800_to_2500_nm": 3.4}, "ground_state": {"method": "r²SCAN", "program": "dft", "energy_above_hull_meV_per_atom": 18, "magnetic_order": "none"}, "notes_on_the_results": {"notes": ["The free electrons' plasma energy is 7.54 eV (7.6 across c and 7.3 along c). The mean ε₁ first rises through zero at 2.65 eV, but with an ε₂ of 2.2 that is too damped to count as a plasmon. With such a loss a zero counts only if its width is under a fifth of its energy, and this one's width is 0.57 eV. The lowest zero that is sharp, or has little loss, is the plasmon at 19.20 eV. By axis, the lowest plasmons are: none under 8 eV (a zero at 2.66 eV is too damped) across c and 2.65 eV along c.", "The mean ε₂ of the transitions between bands is already over 1 at 0.3 eV, the lowest energy that is looked at, so no onset is given. But it falls under 1 higher up. Counting only energies below 5 eV, it stays there longest from 1.45 eV, and that stretch ends at 1.99 eV. A clear window, in which it stays under 1 just above the plasmon, is looked for only where the plasmon lies under 5 eV.", "At 633 nm, depending on the polarisation, it reflects 87% across c and 89% along c, a contrast of 3 points by the unrounded values.", "Between 0.5 and 5 eV, a small sphere of it in water absorbs with its most prominent peak at 2.27 eV, where its cross-section for each volume is 131 μm² per μm³ and ε is −3.5 + 1.5i. The sphere's plasmon needs ε₁ near −3.5 and a small ε₂.", "The remaining notes are on the crystal's structure and ground state.", "Another structure of this formula, one from Alexandria in space group Immm, lies 16 meV per atom below the crystal."]}, "run_times": {"this_property": ["r²SCAN single point with independent-particle optics (6 atoms, 882 k-points, 39 empty bands): 14 min on 4 vCPUs (AMD EPYC)."]}}